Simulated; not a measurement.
{"formula": "Y3ZrO6", "space_group": "R-3", "property": "effective masses", "method": {"name": "r²SCAN without spin–orbit coupling or phonons, as the bare bands' conductivity masses, averaged over each edge's carriers at 300 K", "program": "The DFT code and BoltzTraP2 26.3.1"}, "notes": ["A carrier's mass is the harmonic mean over directions.", "The distance to the next band is the least at one k-point, among the states within 0.1 eV of the edge.", "Coordinates of k are in the reciprocal axes of the conventional cell."], "caution": "Some of these results are doubtful; see the notes after them.", "structure": {"cell": {"a": 9.476, "c": 11.17}, "sites": [["Y", "18f", 0.0368, 0.256, 0.2166], ["Zr", "3a", 0, 0, 0], ["Zr", "3b", 0, 0, 0.5], ["O", "18f", 0.0289, 0.2278, 0.4151], ["O", "18f", 0.032, 0.1871, 0.8849]], "relaxed_in": "r²SCAN", "starting_structure": "a calculated one from the Alexandria database"}, "values": {"electron_mass_mₑ": 2.0, "electron_masses_by_direction_mₑ": {"in the ab plane": 2.1, "along c": 1.8}, "electron_density_of_states_mass_mₑ": 2.2, "effective_density_of_conduction_states_at_300_K_per_cm3": 8.2e+19, "conduction_bottom_at": "Γ", "distance_to_the_next_conduction_band_eV": 0.3, "hole_mass_mₑ": 1.6, "hole_masses_by_direction_mₑ": {"in the ab plane": 1.4, "along c": 2.1}, "hole_density_of_states_mass_mₑ": 1.5, "effective_density_of_valence_states_at_300_K_per_cm3": 4.7e+19, "valence_top_at": "zone-boundary point k = (0, 1, 0.5)", "distance_to_the_next_valence_band_eV": "over 3"}, "ground_state": {"method": "r²SCAN", "program": "dft", "energy_above_hull_meV_per_atom": 88, "magnetic_order": "none"}, "notes_on_the_results": {"notes": ["Holes, whose edge lies at the zone-boundary point k = (0, 1, 0.5): 1.38 mₑ in the ab plane and 2.13 along c, with a harmonic mean of 1.56. Their density-of-states mass, with all bands and valleys, is 1.52 mₑ. At the edge's own wavevector, the next band lies 4.78 eV lower. Among the states within 0.1 eV of the edge, that vertical distance falls to about 4.66 eV.", "The gap of these bands, 0.19 eV, is well under HSE06's with spin–orbit coupling, 0.45, so their edges may be other states than the real ones, or have other shapes.", "The remaining notes are on the crystal's structure and ground state.", "In r²SCAN, a gap as narrow as this crystal's is often half the real one, or less."], "on_the_method": {"known_error": "These bands' gap is far from HSE06's, which our tests don't cover, and a light band's mass can then be off by a factor of two or more."}}, "run_times": {"this_property": ["r²SCAN single point with band energies, 5 runs (20 atoms, 81 k-points): from 12 s (bands at 151 k-points) to 21 s (bands at 320 k-points) on 16 vCPUs, summing to 83 s.", "BoltzTraP2, band interpolation and Boltzmann transport (20 atoms, 4 bands, 402 irreducible k-points): 5 s on 4 vCPUs (AMD EPYC).", "Together these used 22 vCPU-minutes."]}}